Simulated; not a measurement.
{"formula": "Zr4Fe", "space_group": "I4/m", "property": "altermagnetism and spin splitting", "method": {"name": "r²SCAN", "program": "dft", "known_error": "Its classing of a given order agreed with a second analysis for all 137 antiferromagnets in our tests, so it is as sure as the calculated order and structure."}, "notes": ["The remaining notes are on the crystal's structure and ground state.", "r²SCAN puts the magnetic metals Cr, Fe and Co too low in energy beside many of their compounds, so one that has been made can seem unstable, most of all where that element is among its competing phases.", "r²SCAN can give a metal moments that are too large, or that the real one lacks, and can choose the wrong order."], "structure": {"cell": {"a": 7.883, "c": 3.303}, "sites": [["Zr", "8h", 0.2292, 0.4178, 0], ["Fe", "2a", 0, 0, 0]], "relaxed_in": "r²SCAN", "starting_structure": "a calculated one from the Alexandria database"}, "values": {"is_altermagnet": false, "largest_spin_moment_within_a_sphere_μB": 1.65}, "ground_state": {"method": "r²SCAN", "program": "dft", "energy_above_hull_meV_per_atom": 85, "magnetic_order": "antiferromagnetic"}, "notes_on_the_results": {"notes": ["In the calculated order, spins are parallel out to 3.30 Å, and opposed in all of the Fe–Fe pairs at 5.81 Å and in none at 6.61 Å. The real crystal's pattern can be another.", "It isn't an altermagnet, since a translation takes one spin's atoms to the other's, which makes the two spins' bands the same at every k-point. None of the orders that were searched is one."]}}